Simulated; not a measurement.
{"formula": "V4Rh5", "space_group": "I4/mmm", "property": "plasma frequency and Fermi velocity", "method": {"name": "r²SCAN", "program": "The DFT code and BoltzTraP2 26.3.1", "known_error": "In our tests on 28 metals, its plasma frequencies missed the measured ones by 13% in the median and were mostly too high, most of all in the magnets Fe and FeSn, at 1.7 and 2.6 times the measured."}, "notes": ["BoltzTraP2 interpolated the bands from 16054 irreducible k-points. The sums over the Fermi surface are at 300 K, without spin–orbit coupling. The plasma frequency is Drude's, unscreened. All electrons are taken to have one mean free path λ, which isn't calculated. Correlations that make electrons heavier are left out.", "These are the figures of the magnetic order that is given, and can change much with that order.", "The remaining notes are on the crystal's structure and ground state.", "r²SCAN can give a metal moments that are too large, or that the real one lacks, and can choose the wrong order."], "caution": "The crystal's structure or ground state is in some doubt; see the notes after the results.", "values": {"plasma_frequency_eV": 2.61, "rms_fermi_velocity_1e5_m_per_s": 2.06, "resistivity_times_mean_free_path_1e-16_ohm_m2": 17.4, "lowest_plasma_frequency_eV": 2.31, "highest_plasma_frequency_eV": 3.13, "resistivity_times_mean_free_path_along_best_axis_1e-16_ohm_m2": 13.5, "resistivity_times_mean_free_path_along_worst_axis_1e-16_ohm_m2": 20.4}, "structure": {"cell": {"a": 8.038, "c": 3.798}, "sites": [["V", "8i", 0.3209, 0, 0], ["Rh", "2a", 0, 0, 0], ["Rh", "8h", 0.3323, 0.3323, 0]], "relaxed_in": "r²SCAN", "starting_structure": "a calculated one from the Alexandria database"}, "ground_state": {"method": "r²SCAN", "program": "dft", "energy_above_hull_meV_per_atom": 77, "magnetic_order": "antiferromagnetic", "kind_of_order_is_decided_in_this_method": false}, "notes_on_the_results": {"notes": ["The plasma frequency is 2.31 eV in the ab plane and 3.13 along c, with a root mean square of 2.61. On their own k-mesh, these sums have 0.84 states per eV and atom at the Fermi level.", "The resistivity times λ is 20.4 × 10⁻¹⁶ Ω m² in the ab plane and 13.5 along c, with a harmonic mean of 17.4.", "The remaining notes are on the crystal's structure and ground state.", "The magnetic order is undecided, since the lowest states are too close to rank with confidence.", "In its magnetic order, a distortion strains the crystal by up to 1.8% and shifts atoms by up to 0.06 Å, which is averaged out in the structure that is given."]}, "run_times": {"this_property": ["r²SCAN single point with band energies, 74 runs (18 atoms, 768 k-points, spin-polarised): from 47 s (bands at 88 k-points) to 4.6 min (bands at 357 k-points) on 16 vCPUs, summing to 2.9 h.", "BoltzTraP2, band interpolation and Boltzmann transport, 4 runs (18 atoms, 22 bands): from 5 s (258 irreducible k-points) to 17 s (1,777 irreducible k-points) on 4 vCPUs (Intel Xeon), summing to 38 s.", "BoltzTraP2, band interpolation and Boltzmann transport, 2 runs (18 atoms, 22 bands): 74 s (5,257 irreducible k-points) and 13 min (16,054 irreducible k-points) on 32 vCPUs.", "Together these used 54 vCPU-hours."]}}